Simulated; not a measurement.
{"formula": "TiFeGe", "space_group": "P-62m", "property": "magnetocrystalline anisotropy and orbital moments", "method": {"name": "r²SCAN with spin–orbit coupling, in the projected form, by second variation, summed by tetrahedra, without the spins' canting", "program": "dft", "known_error": "On 20 ferromagnetic metals in our tests, given their measured structures and orders, it had the measured easy direction for 16 and the anisotropy constant within a factor of two for 10, but another order can reverse its sign. r²SCAN has no unique form for spins that can tilt. On 60 random magnets with small cells, in the DFT code but with smearing, older PAW data and coarser k-meshes, the spin–orbit part in its multicollinear form, which we trust less, differed from the projected form's by a median of 21%, and had the other sign for 6."}, "notes": ["The anisotropy is for 0 K, and includes the dipolar energy. We haven't tested the orbital moments against measurements.", "The remaining notes are on the crystal's structure and ground state.", "r²SCAN puts the magnetic metals Cr, Fe and Co too low in energy beside many of their compounds, so one that has been made can seem unstable, most of all where that element is among its competing phases.", "A non-collinear magnetic order, of which none was calculated, may be lower.", "r²SCAN can give a metal moments that are too large, or that the real one lacks, and can choose the wrong order."], "caution": "The crystal's structure or ground state is in some doubt; see the notes after the results.", "structure": {"cell": {"a": 6.541, "c": 3.421}, "sites": [["Ti", "3f", 0.4077, 0, 0], ["Fe", "3g", 0.7438, 0, 0.5], ["Ge", "1a", 0, 0, 0], ["Ge", "2d", "1/3", "2/3", 0.5]], "relaxed_in": "r²SCAN", "starting_structure": "a calculated one from the Alexandria database"}, "values": {"anisotropy_constant_MJ_per_m3": 0.22, "anisotropy_energy_meV_per_magnetic_atom": 0.059, "easy_axis": "a", "hard_axis": "c", "direction_is_clear_of_the_k_point_error": true, "orbital_moments_μB": {"spins along a": {"Ti": -0.009, "Fe": 0.052}, "spins along [120]": {"Ti": 0.0, "Fe": 0.048}}}, "ground_state": {"method": "r²SCAN", "program": "dft", "energy_above_hull_meV_per_atom": 17, "magnetic_order": "antiferromagnetic"}, "notes_on_the_results": {"notes": ["In the calculated order, spins are opposed in 2/3 of the Fe–Fe pairs at 2.90 Å and in none at 3.42 Å. The real crystal's pattern can be another.", "Spin–orbit coupling is added to the collinear state by second variation. In r²SCAN the spin moments within atomic spheres are Ti ±0.07 and ±0.03; Fe ±2.29 and ±2.17 μB.", "The easiest direction is a. Spins along [120] cost 0.059 meV per magnetic atom more, and along c, the hardest, 0.067. The barrier between the first two is K = 0.224 MJ/m³, to within about 0.006 from the k-points and how they are summed. The order has less symmetry than the crystal, and this is for the domain whose spins are reversed by the shortest step along [110] and kept by that along a.", "In meV per magnetic atom, the energy along [120] less that along a is made of +0.087 from spin–orbit coupling in second variation with smearing, +0.003 from removing the smearing and −0.031 from the dipolar fields between the atoms (without a sample's shape). Half the change in each element's spin–orbit energy is Ti +0.005, Fe +0.062, Ge +0.019. That splits what two elements cause together equally between them, and would add up to the first part if second order were exact.", "Orbital moments are means over a site's atoms, projected on orthogonalised (Löwdin) atomic orbitals, in second variation, and positive where parallel to the atom's spin.", "The dipolar part is summed over the spin density of the run without spin–orbit coupling. It leaves out each atom's field on itself, taking an atom to be all the points that lie nearest to it. With touching spheres as the atoms, it would be −0.030 meV per magnetic atom, in place of −0.031.", "In its projected form, r²SCAN sees the spin density only along the direction that is being tested, so a tilt of the spins away from that direction has no exchange field. Symmetry lets the spins cant when they lie along some of these directions. The projected form leaves out the energy of that canting, which can exceed the whole anisotropy, and reverse its sign.", "The finest k-mesh has 1,296 points. The directions' energies are summed on it by tetrahedra, which have no smearing but converge more slowly with the k-mesh. The density, the spin and orbital moments and the elements' shares have a Gaussian smearing of 0.1 eV. The PAW data and the cutoff, of 561 eV, are the defaults of the DFT code.", "The remaining notes are on the crystal's structure and ground state.", "The crystal lies 17 meV per atom above another structure of this formula, one from our own calculations in space group Pnma.", "In its magnetic order, a distortion strains the crystal by up to 0.5% and shifts atoms by up to 0.01 Å, which is averaged out in the structure that is given."]}, "run_times": {"this_property": ["r²SCAN single point (18 atoms, 162 k-points, spin-polarised): 80 s on 8 vCPUs (Intel Xeon).", "NumPy and SciPy, dipolar sum over the spin density: 11 s on 8 vCPUs (Intel Xeon).", "r²SCAN single point with force-theorem magnetic anisotropy, continued from the converged state (18 atoms, 162 k-points, 1,296-point k-mesh for the non-self-consistent bands, spin-polarised): 21 min on 8 vCPUs (Intel Xeon).", "Together these used 3.0 vCPU-hours."]}}